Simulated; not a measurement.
{"formula": "Rb4Cu2BiSb", "space_group": "Amm2", "property": "spin–orbit splittings at the band edges", "method": {"name": "r²SCAN with spin–orbit coupling", "program": "dft", "known_error": "In our tests on 11 semiconductors with no atom heavier than tellurium, r²SCAN's split-off energies were typically 5% under the measured ones (in Carrier and Wei, arXiv:cond-mat/0403409), while its gaps are usually too narrow, and its spin splittings have had only one test against measurement (Sakano et al., arXiv:1205.3005)."}, "notes": ["The bands, and so the gap, were made self-consistent with spin–orbit coupling, with no atom moved.", "Coordinates of k are in the reciprocal axes of the conventional cell.", "The remaining notes are on the crystal's structure and ground state.", "Without spin–orbit coupling, a narrow gap in r²SCAN+rVV10 of a compound of Sb, Te, Hg or Tl can be too wide as well as too narrow.", "With spin–orbit coupling a gap in r²SCAN+rVV10 is usually too narrow, so it needn't be nearer the real one than the gap without."], "structure": {"cell": {"a": 6.554, "b": 11.069, "c": 7.924}, "sites": [["Rb", "4d", 0, 0.162, 0], ["Rb", "4e", 0.5, 0.1692, 0.334], ["Cu", "4c", 0.2791, 0, 0.6729], ["Bi", "2a", 0, 0, 0.4424], ["Sb", "2b", 0.5, 0, 0.9276]], "relaxed_in": "r²SCAN+rVV10", "starting_structure": "a calculated one from the Open Quantum Materials Database"}, "values": {"r²SCAN_gap_without_the_coupling_eV": 1.22, "r²SCAN_gap_with_the_coupling_eV": 1.07, "valence_top_at": "near k = (0.5, 0.33, 0.42)", "conduction_bottom_at": "Γ", "valence_spin_splitting_meV": 98, "valence_spin_splitting_coefficient_α_eV_Å": 0.75, "conduction_spin_splitting_meV": 0, "conduction_spin_splitting_coefficient_α_eV_Å": 0.15}, "ground_state": {"method": "r²SCAN+rVV10", "program": "dft", "energy_above_hull_meV_per_atom": 59, "magnetic_order": "none"}, "notes_on_the_results": {"notes": ["Without the coupling, the valence edge at the zone-boundary point k = (0.5, 0.5, 0.5) has three levels within 441 meV. With it, the second pair of levels there lies 303 meV lower than the first, and the third 614 meV lower. The closest fit to one threefold level has a split-off energy of 360 meV. That doesn't count as a value, since levels so far apart may be unrelated, and fit by chance.", "Without the coupling, the conduction edge isn't a threefold level that lies clear of the other bands, so it gets no split-off energy.", "Spins at the valence edge: the band's two branches lie 98 meV apart. The edge lies 0.115 Å⁻¹ from the zone-boundary point k = (0.5, 0.5, 0.5), where time reversal makes them meet, and 31 meV higher than the band there. Near that point they part by 2αk, with a linear coefficient α of 0.75 eV Å roughly along [0 0 1], 0.37 along [1 0 0], and next to nothing at right angles to both. The edge's offset is partly in a direction with less splitting, and parts the levels only as 0.074 Å⁻¹ would at the largest α. The spins keep mostly to one axis, along [1 0 0]. Their component along it makes up 93% of their squared length, with each direction of k weighted by its splitting squared. But the spin–orbit field that splits the branches keeps less to one axis than the spins do, since they follow it more fully along some axes than along others. The field's share, which is the largest α² over the sum of α² along α's three principal axes, is 80%, and counts as the overall share. Rashba's pattern makes up 41% of the spins' squared length, with the same weights.", "Spins at the conduction edge: the band's two branches lie within 1 meV of each other. Near Γ they part by 2αk, with a linear coefficient α of 0.15 eV Å along [1 0 0], 0.10 along [0 1 0], and next to nothing at right angles to both. The spins circle round the point at right angles to k, in Rashba's pattern. Their component along any one axis makes up at most 69% of their squared length, with each direction of k weighted by its splitting squared. Rashba's pattern makes up 96% of the spins' squared length, with the same weights."]}, "run_times": {"this_property": ["r²SCAN single point, 2 runs (8 atoms): 14 s (36 k-points) and 26 s (144 k-points) on 4 vCPUs (Intel Xeon).", "r²SCAN single point with band energies, 2 runs (8 atoms, 36 k-points): 14 s (bands at 9 k-points) and 24 s (bands at 55 k-points) on 4 vCPUs (Intel Xeon).", "r²SCAN+SOC single point with band energies (8 atoms, 36 k-points, with a search for the band edges over many further k-points): 43 s on 16 vCPUs (Intel Xeon).", "Together these used 17 vCPU-minutes."]}}